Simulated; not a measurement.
{"formula": "Sr2CrTaO6", "space_group": "Fm-3m", "property": "infrared spectrum", "method": {"name": "PBEsol+U (U = 2.8 eV on Cr), from the harmonic vibrations at Γ and the Born charges", "program": "dft", "known_error": "In our tests of r²SCAN on 200 measured infrared and Raman lines of 41 crystals, half of the frequencies were within 1.6% and nine in ten within 7%, soft ones worst, but no intensity was compared with a measurement; none of those tests was in PBEsol+U."}, "notes": ["By symmetry, the optical modes are A1g + Eg + 2T2g, seen in Raman spectra alone; 4T1u, seen in infrared spectra alone; and T1g + T2u, seen in neither.", "The magnetic order has less symmetry than the atoms, and the modes are averaged over its domains, so any splitting that it causes is left out.", "The lines are at their harmonic, transverse frequencies, and a negative one is imaginary. Stability away from Γ wasn't calculated. Intensities are areas, averaged over directions and for a mole of the formula as it's written. A relative one has the largest as 100, and is null where symmetry forbids the line. Only the main shares of the kinetic energy are given. A line with no motion named may still stretch bonds.", "The values leave out spin–orbit coupling.", "The remaining notes are on the crystal's structure and ground state.", "In our tests on oxides, the gap in r²SCAN with a U missed measured ones by 0.5 eV on average, and was about as often too wide as too narrow.", "r²SCAN+U can choose the wrong magnetic order, or give one to a crystal that really has none."], "structure": {"cell": {"a": 7.895}, "sites": [["Sr", "8c", 0.25, 0.25, 0.25], ["Cr", "4a", 0, 0, 0], ["Ta", "4b", 0.5, 0.5, 0.5], ["O", "24e", 0.25, 0, 0]], "relaxed_in": "r²SCAN+U (U = 1 eV on Cr)", "starting_structure": "a calculated one from the Materials Project"}, "values": {"infrared_active_lines": 4, "strongest_line_cm-1": null, "as_calculated_for_the_unstable_structure": {"strongest_line_cm-1": 608, "its_intensity_km_per_mol": 6252, "total_intensity_km_per_mol": 12162, "highest_polar_longitudinal_frequency_cm-1": 775, "lines": [{"frequency_cm-1": -105, "symmetry": "T1g", "relative_intensity": null, "raman_active": false, "kinetic_energy": "O 100%"}, {"frequency_cm-1": 115, "symmetry": "T1u", "relative_intensity": 18, "raman_active": false, "kinetic_energy": "Sr 64%, O 17%"}, {"frequency_cm-1": 119, "symmetry": "T2g", "relative_intensity": null, "raman_active": true, "kinetic_energy": "Sr 99%"}, {"frequency_cm-1": 257, "symmetry": "T2u", "relative_intensity": null, "raman_active": false, "kinetic_energy": "O 100%"}, {"frequency_cm-1": 275, "symmetry": "T1u", "relative_intensity": 55, "raman_active": false, "kinetic_energy": "O 51%, Ta 45%"}, {"frequency_cm-1": 373, "symmetry": "T1u", "relative_intensity": 22, "raman_active": false, "kinetic_energy": "Cr 79%, O 18%"}, {"frequency_cm-1": 408, "symmetry": "T2g", "relative_intensity": null, "raman_active": true, "kinetic_energy": "O 99%"}, {"frequency_cm-1": 608, "symmetry": "T1u", "relative_intensity": 100, "raman_active": false, "kinetic_energy": "O 96%", "motion": "stretches Ta–O and Cr–O"}, {"frequency_cm-1": 668, "symmetry": "Eg", "relative_intensity": null, "raman_active": true, "kinetic_energy": "O 100%", "motion": "stretches Ta–O and Cr–O"}, {"frequency_cm-1": 860, "symmetry": "A1g", "relative_intensity": null, "raman_active": true, "kinetic_energy": "O 100%", "motion": "stretches Ta–O and Cr–O"}]}}, "ground_state": {"method": "r²SCAN+U", "program": "dft", "energy_above_hull_meV_per_atom": 0, "magnetic_order": "antiferromagnetic"}, "notes_on_the_results": {"notes": ["Perturbation theory here doesn't take r²SCAN+U with spin, so the crystal was relaxed again in PBEsol+U, with a U of 2.8 eV on Cr. These results are for that crystal, and the structure that is given is the one from which it began. The new cell is 1.3% smaller, and its gap on the k-mesh is 2.27 eV.", "No line or strength counts as a value, since the structure is unstable.", "The Born charges, as means over directions and each element's atoms, are 2.61 for Sr, 3.74 for Cr, 7.18 for Ta and −2.69 for O. A flat surface's strongest phonon polariton, at which the permittivity is −1, lies at 747 cm⁻¹.", "An imaginary frequency means that in PBEsol+U the crystal would distort along that vibration. Moving the atoms along the vibration at 105i cm⁻¹ would lower the space group to I4/m, R-3 or C2/m, or further, depending on how its components are combined."]}, "run_times": {"this_property": ["PBEsol+U single point, 2 runs (20 atoms, spin-polarised): 9 s (36 k-points) and 19 s (150 k-points) on 4 vCPUs (AMD EPYC).", "PBEsol+U relaxation (20 atoms, 36 k-points, spin-polarised, 5 steps): 27 s on 4 vCPUs (AMD EPYC).", "PBEsol+U single point with band energies (20 atoms, 150 k-points, bands at 50 k-points, spin-polarised): 9 s on 16 vCPUs (AMD EPYC).", "PBEsol+U single point with band energies (20 atoms, 150 k-points, bands at 16 k-points, spin-polarised): 21 s on 4 vCPUs (AMD EPYC).", "PBEsol+U DFPT Γ-point phonons, permittivity and Born charges with their ground state (20 atoms, 64 k-points, 240-point k-mesh for the field's response in a reduced basis, spin-polarised): 5.8 min on 16 vCPUs (AMD EPYC).", "Together these used 1.7 vCPU-hours."]}}